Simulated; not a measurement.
{"formula": "CaAgScSe3", "space_group": "P2_1/m", "property": "electric field gradients and quadrupole couplings", "method": {"name": "r²SCAN", "program": "dft", "known_error": "In our tests on 74 crystals, 83 quadrupole couplings of various elements lay typically 10% from the measured ones, and within 25% four times in five, though small ones can be far off."}, "notes": ["The gradients are for atoms at rest. Vzz is the tensor's principal value of largest size. A coupling is the size of eQVzz/h, for the isotope's tabulated quadrupole moment Q (Stone, IAEA, INDC(NDS)-0833, 2021). A site's number counts its element's sites in the structure's order.", "The remaining notes are on the crystal's structure and ground state.", "r²SCAN puts Cu's and Ag's filled d levels too high, so such a compound's gap is typically 0.6 to 1.1 eV too narrow, and can close."], "caution": "Some of these results are doubtful; see the notes after them.", "values": {"sites": {"Ag": {"Vzz_1e21_V_per_m2": 5.33, "asymmetry": 0.53}, "Ca": {"Vzz_1e21_V_per_m2": -1.22, "asymmetry": 1.0, "isotope": "43Ca", "quadrupole_coupling_size_MHz": 1.2, "highest_NQR_line_MHz": 0.231}, "Sc": {"Vzz_1e21_V_per_m2": 0.81, "asymmetry": 0.56, "Vzz_axis": "at 42° to its shortest bond (to Se)", "isotope": "45Sc", "quadrupole_coupling_size_MHz": 4.31, "highest_NQR_line_MHz": 0.894}, "Se1": {"Vzz_1e21_V_per_m2": 9.22, "asymmetry": 0.36}, "Se2": {"Vzz_1e21_V_per_m2": 2.52, "asymmetry": 0.96}, "Se3": {"Vzz_1e21_V_per_m2": 13.8, "asymmetry": 0.23}}}, "structure": {"cell": {"a": 7.721, "b": 3.967, "c": 9.338, "beta": 105.1}, "sites": [["Ag", "2e", 0.0975, 0.25, 0.0887], ["Ca", "2e", 0.2277, 0.25, 0.7718], ["Sc", "2e", 0.6819, 0.25, 0.6636], ["Se", "2e", 0.0803, 0.25, 0.3604], ["Se", "2e", 0.5696, 0.25, 0.3603], ["Se", "2e", 0.7033, 0.25, 0.9683]], "relaxed_in": "r²SCAN", "starting_structure": "a calculated one from the Open Quantum Materials Database"}, "ground_state": {"method": "r²SCAN", "program": "dft", "energy_above_hull_meV_per_atom": 50, "magnetic_order": "none"}, "notes_on_the_results": {"notes": ["Where the asymmetry is near 1, Vzz's sign and axis say little."]}, "run_times": {"this_property": ["r²SCAN single point with electric field gradients (12 atoms, 140 k-points): 26 s on 4 vCPUs (AMD EPYC)."]}}